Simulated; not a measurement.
{"formula": "Y6FeGe2", "space_group": "P-62m", "property": "magnetic ground state among collinear orders", "method": {"name": "r²SCAN", "program": "dft", "known_error": "On metals of V to Ni other than oxides and halides in our tests, it told rightly whether a magnet has a net moment or is an antiferromagnet in 82 of 96, made strong magnets' net moments 14% too large on average, and gave moments to 13 of 22 that have no magnetic order. Its competing phases and elements may have used any of our builds. Put on one zero, their energies agreed within 0.13 meV per atom in nine of ten, but about one magnetic run in fifty ended in another state."}, "notes": ["The moments are spins alone, and a site's is that within a sphere whose radius is about 0.4 of its atom's shortest bond.", "A label such as Y1 counts that element's sites, in the structure's order.", "The polarisation is averaged over about 0.1 eV.", "Moments that are too large can reverse the polarisation's sign, as they do in iron.", "r²SCAN puts the magnetic metals Cr, Fe and Co too low in energy beside many of their compounds, so one that has been made can seem unstable, most of all where that element is among its competing phases.", "In our tests r²SCAN made most magnetic metals' net moments too large, a few by over half. A weak moment can be several times too large, and even a large one may not be real."], "caution": "Some of these results are doubtful; see the notes after them.", "values": {"magnetic_order": "ferrimagnetic", "kind_of_order_is_decided_in_this_method": true, "net_moment_μB_per_formula_unit": 0.97, "magnetisation_T": 0.049, "site_moments_μB": {"Y1": 0.27, "Y2": 0.27, "Fe": -2.84}, "spin_polarisation_at_fermi_level_percent": 49, "list_of_orders": [{"order": "parallel spins on Fe", "energy_meV_per_magnetic_atom": 0}, {"order": "spins opposed in none of the Fe–Fe pairs at 4.31 Å and 1/3 at 7.87 Å", "energy_meV_per_magnetic_atom": 19.4}, {"order": "spins opposed in none of the Fe–Fe pairs at 4.31 Å and 2/3 at 7.87 Å", "energy_meV_per_magnetic_atom": 30}, {"order": "spins opposed in all of the Fe–Fe pairs at 4.31 Å and none at 7.87 Å", "energy_meV_per_magnetic_atom": 125}]}, "structure": {"cell": {"a": 7.867, "c": 4.309}, "sites": [["Y", "3f", 0.4124, 0, 0], ["Y", "3g", 0.7515, 0, 0.5], ["Fe", "1a", 0, 0, 0], ["Ge", "2d", "1/3", "2/3", 0.5]], "relaxed_in": "r²SCAN", "starting_structure": "a calculated one from the Alexandria database"}, "ground_state": {"method": "r²SCAN", "program": "dft", "energy_above_hull_meV_per_atom": 65}, "notes_on_the_results": {"notes": ["By their coarse meshes of k-points, the list's energies can be several meV off.", "The largest moments, on Fe, are outweighed by an opposed spin that is spread over the other atoms and between them.", "This is the lowest state found from six collinear starts. The list's distances and energies, per Fe, are from rougher runs with fewer k-points, on the structure relaxed from parallel spins. With the two compared states relaxed and with the full k-points, the best other state of short period whose large spins aren't parallel (spins opposed in none of the pairs at 4.31 Å and 2/3 at 7.87 Å) lies 24 meV per Fe higher. An order that turns over less often, as with two layers up and two down, or unevenly, as with one spin in four, lies closer to parallel spins, at +18.1 meV per Fe with the full k-points, but isn't counted as the best other state. The list leaves out further states, from +149 up."]}}